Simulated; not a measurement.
{"formula": "Ag5SbS4", "space_group": "Cmc2_1", "property": "relaxed structure and ground state", "method": {"name": "r²SCAN", "program": "VASP 6.6.1", "in_general": "The crystal is relaxed with density functional theory in VASP, a plane-wave PAW code, using r²SCAN, a meta-GGA functional, with spin. DFT starts from a learned potential's guess (PET-MAD or PET-OMat) where that lies near the starting structure, and from the starting structure too where the guess goes far. A few collinear magnetic orders are tried wherever a moment survives, and the relaxation keeps the starting symmetry unless such an order lowers it. All this is at 0 K, for perfectly ordered crystals, without zero-point energy, spin–orbit coupling, a Hubbard U or long-range dispersion forces. VASP gives the energies, forces and stresses, and our own optimiser moves the atoms and the cell, with the stress corrected for the finite cutoff."}, "values": {"volume_Å3_per_atom": 21.26, "density_g_per_cm3": 6.17, "formation_energy_eV_per_atom": -0.183, "cohesive_energy_eV_per_atom": 3.04, "band_gap_eV": 1.01, "least_direct_gap_eV": 1.01, "magnetic_order": "none"}, "structure": {"cell": {"a": 7.793, "b": 12.394, "c": 8.803}, "sites": [["Ag", "4a", 0, 0.1433, 0], ["Ag", "8b", 0.1925, 0.0591, 0.3487], ["Ag", "8b", 0.1844, 0.3776, 0.161], ["Sb", "4a", 0, 0.3266, 0.5645], ["S", "4a", 0, 0.0249, 0.6519], ["S", "4a", 0, 0.4844, 0.9713], ["S", "8b", 0.2318, 0.2658, 0.3973]], "relaxed_in": "r²SCAN", "starting_structure": "a measured one from the Crystallography Open Database", "before_relaxation": {"space_group": "Cmc2_1", "cell": {"a": 7.833, "b": 12.458, "c": 8.527}, "sites": [["Ag", "4a", 0, 0.1451, 0], ["Ag", "8b", 0.1861, 0.0648, 0.3393], ["Ag", "8b", 0.1856, 0.3769, 0.1554], ["Sb", "4a", 0, 0.3309, 0.5687], ["S", "4a", 0, 0.0276, 0.6461], ["S", "4a", 0, 0.4858, 0.964], ["S", "8b", 0.2294, 0.267, 0.4008]]}}, "measured": ["Measured at an unlisted temperature: a = 7.833 Å, b = 12.458 Å and c = 8.527 Å (Leitl et al., Mineralogical Magazine, 2009; COD 9013429). The relaxed volume is 2.2% larger. In the measured cell, the relaxed fractional coordinates put every atom within 0.11 Å of its measured place."], "notes_on_the_results": {"notes": ["Relaxed Ag₅SbS₄: space group Cmc2_1, 20 atoms in the primitive cell, 21.26 Å³ per atom, 6.17 g/cm³", "Neighbours: Ag1 has 4 S (1 at 2.48, 2 at 2.54 and 1 at 3.40 Å) and 2 Ag at 3.21 Å [AgS₃ trigonal plane]. Ag2 has 4 S (3 at 2.52 to 2.68 and 1 at 3.09 Å) and 4 Ag at 2.95 to 3.21 Å [1 more S at 3.71 Å]. Ag3 has 4 S at 2.53 to 3.00 Å and 3 Ag (1 at 2.87, 1 at 2.95 and 1 at 3.02 Å) [AgS₄, with angles of 86 to 154°; 1 more S at 3.53 Å]. Sb has 3 S (2 at 2.45 and 1 at 2.48 Å) [SbS₃ trigonal pyramid]. S1 has 8 Ag (5 at 2.48 to 2.74 and 3 at 3.09 to 3.40 Å). S2 has 1 Sb at 2.48 Å and 4 Ag (2 at 2.57 and 2 at 2.68 Å). S3 has 1 Sb at 2.45 Å and 4 Ag (3 at 2.53 to 2.62 and 1 at 3.00 Å). The shortest Ag–Sb distance is 3.63 Å.", "Formation energy: −0.183 eV per atom, from fcc Ag (space group Fm-3m), rhombohedral Sb (space group R-3m) and orthorhombic S₈ (space group Fddd).", "Magnetism: no moments survive from a start with parallel spins.", "Band gap (r²SCAN): 1.01 eV, direct, at Γ."]}, "run_times": {"this_calculation": ["VASP, r²SCAN single point (20 atoms, 16 k-points, spin-polarised, light settings): 9.5 min on 4 vCPUs (AMD EPYC).", "VASP, r²SCAN single point (20 atoms, 48 k-points): 2.9 min on 16 vCPUs (AMD EPYC).", "The learned potential PET-OMat, finite-difference Hessian to precondition DFT's relaxation (20 atoms): 11 s on 4 vCPUs (Intel Xeon).", "VASP, r²SCAN relaxation (20 atoms, 16 k-points, 4 steps): 5.7 min on 16 vCPUs (AMD EPYC).", "VASP, r²SCAN single point with band energies (20 atoms, 36 k-points, bands at 65 k-points): 11 min on 16 vCPUs (AMD EPYC).", "Together these used 6.0 vCPU-hours."]}}